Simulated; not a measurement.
{"material": "amorphous SiO₂/largely crystalline HfO₂ with an oxide layer of 50% Al and 50% Ho, at 10.9×10¹⁴ cations/cm²", "family": "thinner and thicker dipole layers between amorphous silica and largely crystalline hafnia", "design": {"dopant": "Al", "codopant": "Ho", "share": 50, "cations": 12}, "added_cations_1e14_per_cm2": {"Al": 5.44, "Ho": 5.44}, "method": "Learned potentials made this structure. NEP89 quenched the two films, and PET-MAD relaxed them, and then, with every mass set to 25 u, melted the middle of the stack at 5000 K, held it at 3200 K for 4.5 ps, cooled it to 1400 K in 9 ps and then to 100 K, and relaxed it. r²SCAN in our DFT code at 500 eV (PAW, Γ point, dipole correction) then relaxed it for up to 12 steps, towards 0.12 eV/Å. Atoms tagged 0 stayed where the potentials put them, and those tagged 2 moved as one body. The undoped stacks' and crystalline oxides' values were calculated beforehand in our DFT code, with the same PAW files. A threshold shift is the vacuum step of a blank, which is the same stack with a layer of HfO₂, less this stack's. The learned potential is poor for open 4f shells, so it melted Y in place of Ho, and only the DFT relaxation tells the two apart. There Ho is trivalent, with its 4f electrons held in the core, so their levels are left out of the gap. The blank's layer has as many cations as this one. What HSE06 adds to the blank is taken from a blank with eight. No cell was tested for whether bonds still join the silica to the hafnia.", "check_against_measurements": "At this dose the method failed its check. With La, Al and Y, mean shifts from the blank were 0.37 V off, where predicting no shift gives 0.29, though the three came out in the measured order. From the stack with no layer, which wasn't the check's zero, they were 0.20 V off. The measured values were interpolated or scaled from other doses, and the other elements and quantities are unchecked at this one. Measured with Al alone, in other stacks: +40 mV for each 10¹⁴/cm² (Suarez-Segovia et al., IEEE Electron Device Letters), and +0.12 V for 0.56 nm of its oxide (Zheng et al., IEEE Transactions on Electron Devices, 2022). No measured shift was compared for Ho.", "limits": "There is no silicon channel, gate metal or fixed charge, and the layer was put at the interface by hand. The potentials have no explicit long-range electrostatics. PET-MAD's energies favour large dipoles more than r²SCAN's do, so it probably exaggerates differences between layers. The slab's free faces can set its gap. The melt's height is fixed by an assumed volume for each oxide, which the added thickness mostly repeats.", "note": "This is one small glass. Its step scatters from glass to glass by 0.6 to 1.2 V, depending on the layer, so only the mean of many is a prediction. A state's shares are as our DFT code divides it among the atoms, and another division would give other shares.", "caution": "Some of these results are doubtful; see the notes after them.", "zero_of_the_shifts": "The blank only adds HfO₂ to HfO₂, which should shift nothing, yet its vacuum step lies 0.41 ± 0.05 V from that of the stack with no layer, for an unknown cause. So the zero of these shifts is unsure by about that much, and those from the blank were mostly more negative than the measured ones. This layer's mean shift is negative from the blank and positive from the stack with no layer, so the calculation doesn't show which way it moves a threshold.", "threshold_shift_of_all_cells_V": {"mean": -0.282, "standard_error": 0.087, "cells": 128, "mean_from_the_stack_with_no_layer": 0.128}, "r2SCAN": {"vacuum_step_hafnia_less_silica_eV": -1.061, "slab_gap_eV": 3.886, "highest_filled_state_shares": {"O": 0.95, "Si": 0.04, "Hf": 0.0, "Al": 0.0, "Ho": 0.01}, "lowest_empty_state_shares": {"O": 0.41, "Si": 0.0, "Hf": 0.59, "Al": 0.0, "Ho": 0.01}, "threshold_shift_V": -0.877, "largest_force_left_eV_per_angstrom": 0.085, "dopants": {"Al": {"effective_coordination_number": 3.94, "oxygen_bond_angstrom": 1.777, "share_of_its_oxygens_on_Si": 0.3, "share_of_its_oxygens_on_Hf": 0.45}, "Ho": {"effective_coordination_number": 5.24, "oxygen_bond_angstrom": 2.261, "share_of_its_oxygens_on_Si": 0.44, "share_of_its_oxygens_on_Hf": 0.37}}, "Si_O_Si_bridges": 42, "oxygens_on_one_Si": 12, "O_O_bonds": 0}, "structure_from_the_learned_potentials": {"cell_angstrom": [10.5, 10.5, 30.0], "elements": "O O Si O O O O Si O O O Si O O O Si O Si Si O O O O O O O Si O Si Si O O O Si O O Si O Si O Si O O O O Si O O Si O Si O O O O Si O O Si O O Si Si O O Si Si O Si Si O O O Hf O Hf O Hf Hf Hf Hf Hf O O O O O Hf O O O O O O O Hf O Hf O Hf O Hf O O Hf O Hf O Hf O O O Hf O O O O Hf O O O O O Hf O Hf Hf O O O Hf O Hf O O O O Hf O Hf O O O O O O O O Al O O O O O Ho Al Ho O Al Ho Ho Ho O Al Al O O O O O O Ho Al O", "tags": "011101100111100111110100110110010101000001100110000011000111101100001101111222121222221211121211222122211122121111222122121211211211111122222121111111111111111111111111111111", "positions_angstrom": [[8.967, 6.445, 8.263], [7.396, 10.058, 15.042], [0.897, 6.928, 14.764], [5.078, 6.593, 9.887], [9.405, 0.626, 8.149], [5.311, 6.675, 14.987], [9.412, 4.508, 10.387], [9.169, 3.607, 6.394], [5.308, 5.463, 5.435], [4.595, 2.674, 13.719], [5.988, 8.716, 10.787], [6.336, 7.178, 13.763], [9.515, 0.358, 13.963], [7.286, 8.563, 8.027], [1.901, 3.538, 7.676], [7.925, 0.379, 13.715], [7.623, 10.044, 12.329], [1.966, 4.285, 9.09], [9.75, 0.195, 9.659], [2.913, 9.455, 9.801], [4.008, 9.13, 7.516], [3.536, 4.726, 9.26], [6.119, 5.39, 7.868], [0.86, 5.498, 8.936], [2.922, 1.246, 11.015], [6.176, 6.502, 12.278], [3.455, 10.267, 8.511], [6.871, 4.091, 12.866], [2.137, 10.307, 10.947], [6.698, 5.622, 6.316], [3.082, 10.198, 5.354], [9.423, 1.681, 10.373], [2.336, 0.606, 7.687], [6.09, 9.568, 12.129], [7.866, 4.524, 5.969], [7.006, 1.679, 13.523], [9.377, 0.523, 6.522], [7.292, 7.122, 5.96], [1.704, 3.716, 6.073], [3.676, 7.601, 5.22], [1.979, 0.696, 6.092], [0.677, 10.488, 10.339], [3.476, 8.977, 14.609], [3.804, 6.419, 7.4], [4.608, 0.813, 9.034], [2.157, 9.604, 13.955], [5.449, 2.499, 11.221], [8.884, 2.026, 6.07], [8.414, 7.812, 8.937], [9.402, 3.874, 7.979], [4.685, 5.792, 8.591], [0.396, 0.261, 5.945], [1.232, 3.286, 10.173], [10.423, 6.856, 16.099], [2.661, 4.949, 5.51], [9.754, 5.168, 8.884], [0.123, 4.007, 5.712], [10.232, 3.16, 12.424], [5.962, 2.787, 12.836], [2.089, 9.505, 12.339], [7.757, 7.009, 10.228], [7.172, 8.71, 6.393], [10.221, 3.064, 10.822], [4.978, 0.175, 11.867], [8.358, 9.813, 6.024], [4.127, 9.036, 5.899], [3.829, 6.07, 5.817], [2.122, 2.226, 5.516], [6.258, 7.141, 10.8], [4.542, 1.254, 10.704], [5.762, 9.239, 5.727], [9.244, 9.08, 9.6], [4.152, 3.767, 17.371], [7.341, 3.261, 19.423], [9.439, 1.904, 16.364], [3.876, 9.472, 23.245], [0.375, 5.59, 24.725], [2.123, 1.635, 24.349], [3.797, 8.416, 19.25], [7.372, 4.228, 23.255], [5.731, 5.969, 20.683], [2.125, 6.887, 24.353], [9.114, 5.638, 22.774], [7.376, 8.035, 24.78], [9.112, 0.387, 22.762], [0.374, 8.033, 24.776], [3.851, 1.791, 20.915], [0.374, 4.224, 23.251], [7.152, 9.783, 21.055], [0.337, 1.794, 20.895], [5.437, 2.068, 18.958], [5.627, 8.357, 22.964], [0.144, 4.284, 17.402], [2.123, 5.637, 22.77], [9.654, 6.914, 18.742], [0.444, 8.568, 19.275], [7.372, 2.782, 24.778], [7.374, 9.474, 23.245], [9.121, 3.111, 22.962], [9.202, 5.952, 20.651], [9.123, 8.357, 22.961], [0.373, 9.472, 23.247], [7.369, 0.34, 24.72], [0.448, 4.526, 21.059], [7.246, 8.74, 19.151], [0.4, 7.124, 20.889], [9.12, 1.637, 24.348], [5.622, 3.111, 22.964], [2.109, 0.636, 20.63], [5.626, 5.639, 22.772], [9.257, 1.816, 18.971], [5.838, 4.692, 19.11], [0.376, 3.269, 19.419], [3.878, 9.732, 21.048], [3.876, 0.338, 24.718], [2.126, 3.108, 22.959], [0.374, 2.781, 24.771], [9.12, 0.605, 20.717], [5.621, 0.388, 22.76], [3.875, 8.032, 24.776], [7.308, 4.524, 21.153], [2.124, 8.358, 22.961], [3.869, 7.047, 20.796], [5.626, 6.886, 24.358], [5.645, 7.274, 19.072], [3.775, 3.287, 19.492], [5.622, 1.633, 24.348], [9.042, 4.367, 19.358], [2.102, 2.12, 19.083], [0.366, 0.34, 24.718], [5.53, 0.602, 20.614], [7.333, 1.78, 20.766], [2.114, 5.986, 20.631], [7.55, 7.089, 20.585], [2.157, 9.782, 19.091], [0.481, 9.777, 21.073], [7.371, 5.591, 24.736], [9.123, 6.888, 24.357], [3.871, 2.78, 24.778], [3.874, 4.224, 23.252], [2.121, 0.385, 22.765], [2.088, 7.257, 18.935], [3.874, 5.59, 24.727], [3.916, 4.537, 21.076], [2.16, 0.681, 14.356], [0.296, 6.138, 13.555], [0.924, 8.599, 14.523], [7.062, 3.003, 17.194], [9.713, 5.824, 17.375], [4.655, 1.299, 16.121], [7.323, 8.052, 17.15], [8.153, 5.236, 16.874], [7.869, 7.039, 14.22], [2.163, 3.023, 15.298], [5.806, 9.882, 16.539], [3.473, 1.914, 14.823], [8.844, 5.014, 13.061], [9.108, 9.469, 19.556], [3.799, 7.544, 15.486], [6.216, 6.183, 17.179], [0.158, 2.195, 14.445], [2.221, 4.567, 16.712], [9.237, 3.878, 14.791], [8.603, 3.504, 16.362], [9.114, 0.661, 17.556], [4.29, 8.076, 17.076], [7.466, 0.061, 17.832], [5.394, 9.803, 18.966], [5.763, 8.684, 13.455], [10.13, 9.706, 17.272], [2.392, 6.455, 15.366], [9.12, 8.746, 15.591], [5.38, 2.5, 17.184], [2.154, 4.602, 19.099]]}, "structure_after_r2SCAN": {"cell_angstrom": [10.5, 10.5, 30.0], "elements": "O O Si O O O O Si O O O Si O O O Si O Si Si O O O O O O O Si O Si Si O O O Si O O Si O Si O Si O O O O Si O O Si O Si O O O O Si O O Si O O Si Si O O Si Si O Si Si O O O Hf O Hf O Hf Hf Hf Hf Hf O O O O O Hf O O O O O O O Hf O Hf O Hf O Hf O O Hf O Hf O Hf O O O Hf O O O O Hf O O O O O Hf O Hf Hf O O O Hf O Hf O O O O Hf O Hf O O O O O O O O Al O O O O O Ho Al Ho O Al Ho Ho Ho O Al Al O O O O O O Ho Al O", "tags": "011101100111100111110100110110010101000001100110000011000111101100001101111222121222221211121211222122211122121111222122121211211211111122222121111111111111111111111111111111", "positions_angstrom": [[8.967, 6.445, 8.263], [7.373, 10.373, 14.881], [0.823, 7.239, 14.554], [5.032, 6.734, 9.801], [9.405, 0.626, 8.149], [5.236, 6.897, 14.878], [9.368, 4.545, 10.366], [9.169, 3.607, 6.394], [5.308, 5.463, 5.435], [4.576, 2.943, 13.516], [6.024, 8.866, 10.708], [6.276, 7.36, 13.662], [9.513, 0.638, 13.81], [7.286, 8.563, 8.027], [1.901, 3.538, 7.676], [7.928, 0.665, 13.552], [7.623, 10.269, 12.202], [1.962, 4.286, 9.09], [9.708, 0.215, 9.661], [2.901, 9.486, 9.805], [4.008, 9.13, 7.516], [3.536, 4.733, 9.27], [6.119, 5.39, 7.868], [0.86, 5.498, 8.936], [2.904, 1.353, 10.921], [5.966, 6.684, 12.219], [3.455, 10.267, 8.511], [6.868, 4.331, 12.602], [2.119, 10.416, 10.876], [6.698, 5.622, 6.316], [3.082, 10.198, 5.354], [9.362, 1.703, 10.384], [2.336, 0.606, 7.687], [6.106, 9.742, 12.04], [7.866, 4.524, 5.969], [6.996, 1.949, 13.338], [9.377, 0.523, 6.522], [7.292, 7.122, 5.96], [1.704, 3.716, 6.073], [3.676, 7.601, 5.22], [1.979, 0.696, 6.092], [0.67, 10.568, 10.257], [3.45, 9.311, 14.498], [3.804, 6.419, 7.4], [4.608, 0.813, 9.034], [2.104, 9.899, 13.867], [5.427, 2.641, 11.052], [8.884, 2.026, 6.07], [8.414, 7.812, 8.937], [9.402, 3.874, 7.979], [4.685, 5.792, 8.591], [0.396, 0.261, 5.945], [1.18, 3.288, 10.138], [10.338, 7.141, 15.868], [2.661, 4.949, 5.51], [9.754, 5.168, 8.884], [0.123, 4.007, 5.712], [10.191, 3.296, 12.367], [5.948, 3.034, 12.632], [2.043, 9.667, 12.277], [7.708, 7.036, 10.231], [7.172, 8.71, 6.393], [10.172, 3.09, 10.789], [4.966, 0.325, 11.82], [8.358, 9.813, 6.024], [4.127, 9.036, 5.899], [3.829, 6.07, 5.817], [2.122, 2.226, 5.516], [6.191, 7.273, 10.744], [4.526, 1.362, 10.634], [5.762, 9.239, 5.727], [9.228, 9.086, 9.618], [4.08, 4.16, 17.113], [7.274, 3.715, 19.153], [9.294, 2.262, 16.118], [3.808, 9.984, 22.975], [0.306, 6.102, 24.455], [2.055, 2.147, 24.078], [3.725, 8.858, 18.996], [7.303, 4.74, 22.985], [5.664, 6.426, 20.426], [2.056, 7.399, 24.083], [9.046, 6.15, 22.503], [7.308, 8.547, 24.51], [9.044, 0.899, 22.492], [0.306, 8.545, 24.506], [3.781, 2.27, 20.661], [0.305, 4.736, 22.98], [7.066, 10.255, 20.779], [0.267, 2.262, 20.641], [5.368, 2.509, 18.716], [5.559, 8.869, 22.694], [0.118, 4.622, 17.17], [2.055, 6.149, 22.5], [9.622, 7.306, 18.469], [0.373, 9.023, 18.988], [7.303, 3.294, 24.508], [7.305, 9.986, 22.975], [9.052, 3.623, 22.691], [9.15, 6.416, 20.379], [9.055, 8.869, 22.691], [0.304, 9.984, 22.977], [7.3, 0.852, 24.449], [0.389, 5.007, 20.793], [7.17, 9.188, 18.907], [0.328, 7.604, 20.63], [9.051, 2.149, 24.077], [5.554, 3.623, 22.694], [2.042, 1.099, 20.353], [5.557, 6.151, 22.502], [9.197, 2.225, 18.7], [5.764, 5.142, 18.837], [0.322, 3.71, 19.173], [3.808, 10.214, 20.779], [3.807, 0.85, 24.448], [2.057, 3.62, 22.688], [0.306, 3.293, 24.501], [9.055, 1.057, 20.445], [5.553, 0.9, 22.49], [3.806, 8.544, 24.506], [7.235, 4.988, 20.879], [2.056, 8.87, 22.691], [3.794, 7.517, 20.54], [5.557, 7.398, 24.088], [5.595, 7.732, 18.853], [3.713, 3.751, 19.243], [5.554, 2.145, 24.078], [8.988, 4.804, 19.098], [2.044, 2.568, 18.818], [0.298, 0.852, 24.448], [5.453, 1.065, 20.334], [7.268, 2.246, 20.49], [2.039, 6.458, 20.36], [7.502, 7.544, 20.33], [2.087, 10.232, 18.822], [0.416, 10.258, 20.799], [7.302, 6.103, 24.465], [9.054, 7.4, 24.087], [3.802, 3.292, 24.508], [3.806, 4.736, 22.982], [2.053, 0.897, 22.495], [2.016, 7.71, 18.676], [3.806, 6.102, 24.457], [3.864, 5.019, 20.812], [2.099, 0.984, 14.2], [0.233, 6.476, 13.322], [0.866, 8.916, 14.426], [6.948, 3.374, 16.92], [9.646, 6.132, 17.165], [4.576, 1.625, 15.922], [7.272, 8.425, 16.916], [8.071, 5.574, 16.678], [7.818, 7.206, 14.051], [2.118, 3.345, 15.079], [5.728, 10.227, 16.297], [3.415, 2.224, 14.613], [8.844, 5.264, 12.825], [9.034, 9.887, 19.332], [3.74, 7.835, 15.306], [6.152, 6.572, 16.994], [0.113, 2.479, 14.35], [2.156, 4.904, 16.454], [9.208, 4.233, 14.58], [8.462, 3.859, 16.086], [9.013, 1.036, 17.318], [4.255, 8.396, 16.872], [7.375, 0.446, 17.601], [5.298, 10.247, 18.675], [5.78, 8.897, 13.39], [10.046, 10.079, 17.048], [2.325, 6.765, 15.142], [9.047, 9.031, 15.432], [5.282, 2.872, 16.938], [2.104, 5.054, 18.837]]}, "notes_on_the_results": {"known_limit": "Where our DFT code holds a lanthanide's 4f shell in the core, it uses pslibrary's PAW files with an added f projector. That projector was set by agreement with VASP, so a repeat in VASP isn't wholly independent. "}, "run_times": ["melt and quench of 2 cells with the learned potential PET-MAD, 64 runs (174 atoms): 2,247 to 5,195 s each on 4 vCPUs (AMD EPYC, Intel Xeon).", "r²SCAN relaxation in our DFT code, 128 runs (174 atoms): 154 to 872 s each on 16 vCPUs (AMD EPYC, Intel Xeon).", "HSE06 single point in our DFT code, 4 runs (174 atoms): 819 to 1,365 s each on 16 vCPUs (AMD EPYC, Intel Xeon)."]}